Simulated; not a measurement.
{"formula": "Sr2MnCl6", "space_group": "P2_1/c", "property": "band gap", "method": {"name": "HSE06, without phonons or spin–orbit coupling", "program": "dft"}, "notes": ["Excitations within a partly filled d shell can absorb light far below this gap.", "Coordinates of k are in the reciprocal axes of the conventional cell.", "The remaining notes are on the crystal's structure and ground state.", "r²SCAN+U+rVV10 can choose the wrong magnetic order, or give one to a crystal that really has none."], "values": {"band_gap_eV": 5.21, "gap_type": "indirect", "valence_top_at": "zone-boundary point k = (0.5, 0, −0.5)", "conduction_bottom_at": "zone-boundary point k = (0.5, 0, 0)", "least_direct_gap_eV": 5.25, "least_direct_gap_at": "zone-boundary point k = (0.5, 0, −0.5)", "sizes_of_the_largest_moments_within_atomic_spheres_μB": {"Mn": 4.45}}, "structure": {"cell": {"a": 6.454, "b": 7.562, "c": 11.135, "beta": 123.82}, "sites": [["Sr", "4e", 0.2846, 0.1092, 0.7451], ["Mn", "2a", 0, 0, 0], ["Cl", "4e", 0.1395, 0.0307, 0.2562], ["Cl", "4e", 0.2144, 0.697, 0.0568], ["Cl", "4e", 0.3837, 0.1672, 0.0566]], "relaxed_in": "r²SCAN+U+rVV10 (U = 1.7 eV on Mn)", "starting_structure": "a calculated one from the Alexandria database"}, "ground_state": {"method": "r²SCAN+U+rVV10", "program": "dft", "energy_above_hull_meV_per_atom": 3, "band_gap_eV": 4.36, "magnetic_order": "antiferromagnetic"}, "notes_on_the_results": {"on_the_method": {"known_error": "We have no test on such salts of divalent manganese, and in our tests on ten ionic halides without moments, to which it gave 4 to 6 eV, HSE06 was 1.1 to 2.6 eV narrower than the measured band gap."}}, "run_times": {"this_property": ["HSE06 single point with band energies (18 atoms, 12 k-points, bands at 7 k-points, spin-polarised): 44 s on 16 vCPUs (Intel Xeon 6975P-C)."]}}